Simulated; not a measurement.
{"formula": "C16H11F3N2O3", "space_group": "P-1", "property": "relaxed structure and formation energy", "method": {"name": "r²SCAN+rVV10", "program": "dft", "known_error": "On molecular and organic crystals with hydrogen in our tests, none with a Hubbard U, it put 14 formation energies 0.1 eV per atom below their measured enthalpies, and made volumes 5% too small, on average. Its competing phases and elements may have used any of our builds. Put on one zero, their energies agreed within 0.13 meV per atom in nine of ten, but about one magnetic run in fifty ended in another state."}, "notes": ["The hull is built from a list of measured and predicted phases of these elements, in the same method. Most of those were relaxed by a learned potential and then loosely by DFT, which in a few left the potential's cell as it was.", "The formation energy leaves out zero-point energy, which matters with so much hydrogen.", "The cohesive energy is relative to free atoms, and not to free molecules.", "An organic compound can lie far above the hull and still keep, since its bonds change only over high barriers.", "The groups are judged by their atoms' distances, and leave out bonds to metals.", "A label such as C1 counts that element's sites, in the structure's order.", "The formation energy is relative to graphite, H₂ molecules, O₂ molecules, N₂ molecules and F₂ molecules.", "Our list of phases has no other structure of this formula, so none was compared.", "In a crystal of molecules, the gap in r²SCAN+rVV10 was typically 35 to 45% narrower than by G₀W₀ in our tests."], "caution": "Some of these results are doubtful; see the notes after them.", "values": {"formation_energy_eV_per_atom": -0.286, "energy_above_hull_meV_per_atom": 363, "cohesive_energy_eV_per_atom": 5.14, "band_gap_eV": 2.62, "gap_is_direct": true, "least_direct_gap_eV": 2.62, "density_g_per_cm3": 1.64, "volume_Å3_per_atom": 9.74, "magnetic_order": "none", "covalent_groups_of_non_metals_per_formula_unit": {"C16H11F3N2O3": 1}, "dimensions_of_bonding": 0, "is_polar": false, "nearest_neighbours_Å": {"C–H": 1.08, "C–O": 1.21, "N–N": 1.31, "C–F": 1.35, "C–N": 1.36, "O–N": 1.36, "C–C": 1.38}, "neighbours": {"C1 and C3": "1 N at 1.36 to 1.43 Å and 2 C at 1.39 to 1.45 Å", "C2, C4, C7, C8, C9, C11, C12 and C16": "1 H at 1.08 Å and 2 C at 1.38 to 1.40 Å (C–C–C 118 to 121°)", "C5": "2 O at 1.21 and 1.41 Å and 1 C at 1.42 Å", "C6 and C14": "3 C at 1.39 to 1.49 Å", "C10": "1 O at 1.34 Å and 2 C at 1.40 Å", "C13": "3 H at 1.09 Å and 1 O at 1.43 Å", "C15": "3 F at 1.35 Å and 1 C at 1.49 Å", "H1, H2, H3, H4, H5, H6, H7, H8, H9, H10 and H11": "1 C at 1.08 to 1.09 Å", "O1": "1 C at 1.21 Å", "O2": "1 N at 1.36 Å and 1 C at 1.41 Å (N–O–C 111°)", "O3": "2 C at 1.34 and 1.43 Å (118° apart)", "N1": "1 N at 1.31 Å and 2 C at 1.36 and 1.43 Å", "N2": "1 N at 1.31 Å and 1 O at 1.36 Å (N–N–O 105°)", "F1, F2 and F3": "1 C at 1.35 Å"}, "lowest_mixture_of_other_formulas": [{"formula": "C", "share_of_atoms": 0.429}, {"formula": "NH4HF2", "space_group": "Pmna", "share_of_atoms": 0.305, "formation_energy_eV_per_atom": -1.183, "structure_is_from": "the Materials Project"}, {"formula": "NH4HCO3", "space_group": "Pccn", "share_of_atoms": 0.191, "formation_energy_eV_per_atom": -0.965, "structure_is_from": "the Materials Project"}, {"formula": "(H3O)F", "space_group": "Pnma", "share_of_atoms": 0.048, "formation_energy_eV_per_atom": -1.363, "structure_is_from": "the Materials Project"}, {"formula": "CO2", "space_group": "Pa-3", "share_of_atoms": 0.029, "formation_energy_eV_per_atom": -1.384, "structure_is_from": "the Materials Project"}], "energy_above_that_mixture_meV_per_atom": 363}, "structure": {"cell": {"a": 7.037, "b": 9.912, "c": 11.087, "alpha": 70.45, "beta": 69.85, "gamma": 78.98}, "sites": [["C", "2i", 0.0039, 0.3397, 0.2233], ["C", "2i", 0.0698, 0.0186, 0.2322], ["C", "2i", 0.0851, 0.1377, 0.12], ["C", "2i", 0.0887, 0.3438, 0.4186], ["C", "2i", 0.1314, 0.5338, 0.7928], ["C", "2i", 0.1441, 0.3004, 0.3018], ["C", "2i", 0.163, 0.8867, 0.2159], ["C", "2i", 0.1881, 0.1284, 0.9906], ["C", "2i", 0.2208, 0.315, 0.4936], ["C", "2i", 0.2721, 0.8761, 0.087], ["C", "2i", 0.2813, -0.003, 0.9752], ["C", "2i", 0.3371, 0.2298, 0.261], ["C", "2i", 0.3391, 0.6239, 0.1671], ["C", "2i", 0.4103, 0.2416, 0.4534], ["C", "2i", 0.4529, 0.7865, 0.4622], ["C", "2i", 0.4688, 0.1997, 0.337], ["H", "2i", -0.0124, 0.0285, 0.3318], ["H", "2i", 0.0588, 0.5996, 0.5507], ["H", "2i", 0.1529, 0.7942, 0.3033], ["H", "2i", 0.1972, 0.2231, 0.9046], ["H", "2i", 0.1786, 0.3488, 0.5836], ["H", "2i", 0.1759, 0.6141, 0.212], ["H", "2i", 0.3655, -0.0142, 0.8765], ["H", "2i", 0.3871, 0.2019, 0.1678], ["H", "2i", 0.4096, 0.6173, 0.2429], ["H", "2i", 0.4092, 0.5388, 0.1203], ["H", "2i", 0.3829, 0.8559, 0.6951], ["O", "2i", 0.1837, 0.4348, 0.744], ["O", "2i", 0.2068, 0.5366, 0.8947], ["O", "2i", 0.3759, 0.7553, 0.0611], ["N", "2i", 0.0094, 0.726, 0.8627], ["N", "2i", 0.1324, 0.6578, 0.9334], ["F", "2i", 0.2808, 0.8687, 0.5024], ["F", "2i", 0.3956, 0.6633, 0.4633], ["F", "2i", 0.455, 0.1459, 0.6678]], "relaxed_in": "r²SCAN+rVV10", "before_relaxation": {"source": "a measured one from the Crystallography Open Database", "space_group": "P-1", "cell": {"a": 7.497, "b": 10.138, "c": 11.092, "alpha": 71.13, "beta": 70.39, "gamma": 78.79}, "sites": [["C", "2i", 0.0144, 0.3457, 0.2191], ["C", "2i", 0.0727, 0.0281, 0.228], ["C", "2i", 0.086, 0.1437, 0.1195], ["C", "2i", 0.1, 0.3399, 0.4162], ["C", "2i", 0.1146, 0.5331, 0.7933], ["C", "2i", 0.1509, 0.3072, 0.2952], ["C", "2i", 0.1634, 0.9002, 0.2101], ["C", "2i", 0.1848, 0.1358, 0.9922], ["C", "2i", 0.2262, 0.3098, 0.4889], ["C", "2i", 0.2667, 0.891, 0.0836], ["C", "2i", 0.2745, 0.0084, 0.9755], ["C", "2i", 0.334, 0.2471, 0.2487], ["C", "2i", 0.3482, 0.6448, 0.1589], ["C", "2i", 0.406, 0.2461, 0.4431], ["C", "2i", 0.4604, 0.7864, 0.476], ["C", "2i", 0.4605, 0.2156, 0.3221], ["H", "2i", 0.0034, 0.0356, 0.3129], ["H", "2i", 0.021, 0.6174, 0.5522], ["H", "2i", 0.1547, 0.821, 0.2828], ["H", "2i", 0.1907, 0.2146, 0.9194], ["H", "2i", 0.1907, 0.3324, 0.5691], ["H", "2i", 0.216, 0.6296, 0.1985], ["H", "2i", 0.3415, 0.0009, 0.8902], ["H", "2i", 0.3718, 0.2278, 0.1668], ["H", "2i", 0.4, 0.6497, 0.2255], ["H", "2i", 0.4157, 0.5689, 0.1228], ["H", "2i", 0.4179, 0.8261, 0.7096], ["O", "2i", 0.1586, 0.4341, 0.7468], ["O", "2i", 0.1987, 0.5395, 0.8869], ["O", "2i", 0.3671, 0.7726, 0.0552], ["N", "2i", 0.0065, 0.7222, 0.861], ["N", "2i", 0.1306, 0.6601, 0.9262], ["F", "2i", 0.3045, 0.8656, 0.5174], ["F", "2i", 0.3981, 0.6725, 0.4759], ["F", "2i", 0.4634, 0.1518, 0.6502]]}}, "measured": ["Measured at 293 K: a = 7.497 Å, b = 10.138 Å, c = 11.092 Å, α = 71.13°, β = 70.39° and γ = 78.79° (Zhang et al., Journal of the American Chemical Society, 2018; COD 4132234). The relaxed volume is 8.9% smaller. In the measured cell, the relaxed fractional coordinates put every atom but H within 0.28 Å of its measured place, and every H within 0.39 Å. A measured place of H is often rough, above all where it was found with X-rays, which hardly see H and put it too near the atom that it is bonded to. One C atom's 3 nearest F in the measured crystal lie at a mean of 1.32 Å, and in the relaxed one the same atoms lie at a mean of 1.35 Å. Either the calculation or the measurement may be at fault, since published coordinates are often much less sure than the cell."], "notes_on_the_results": {"notes": ["DFT reaches this structure both by itself and after a learned potential has taken the relaxation's first steps. No distortion of lower symmetry was looked for, except any that an order of spins or orbitals brings, so the crystal may be unstable against one.", "Its volume ends 9% smaller and its cell's a ends 6% shorter than in the measured structure from which it began. The calculation leaves out thermal and zero-point expansion.", "The strongest bonds, judged by their lengths, form separate C₁₆H₁₁O₃N₂F₃ groups, and the shortest contact between those is H–O at 2.23 Å. Between atoms other than H it is O–N at 3.01 Å.", "No moments survive from a start with parallel spins.", "The band gap is direct, at the zone-boundary point k = (0, 0, 0.5). The conduction bands are as low at a point near k = (−0.06, 0.29, 0.28), to within 0.01 eV. Here k is in the reciprocal axes of the conventional cell."]}, "run_times": {"relaxation_and_ground_state": ["The learned potential PET-MAD, first guess at the structure, which DFT may not use (70 atoms): 39 s on 4 vCPUs (Intel Xeon).", "r²SCAN+rVV10 single point, 2 runs (70 atoms, 12 k-points, spin-polarised): 13 to 16 s each on 16 vCPUs (AMD EPYC).", "r²SCAN+rVV10 relaxation, 4 runs (70 atoms): from 9 s (12 k-points, 2 steps) to 61 s (12 k-points, 15 steps) on 16 vCPUs, summing to 2.7 min.", "r²SCAN+rVV10 single point with band energies, 3 runs (70 atoms, 18 k-points): from 14 s (bands at 15 k-points) to 1.8 min (bands at 78 k-points) on 16 vCPUs, summing to 3.1 min.", "Together these used 1.7 vCPU-hours."]}}